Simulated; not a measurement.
{"property": "core-level binding energies and their shifts (XPS)", "surface": "bare α-Al₂O₃(0001)", "species": "SiH3Cl (chlorosilane), adsorbed whole. Its Si is bonded to 1 O of the surface; its Cl is bonded to 1 Al of the surface; 1 of its H is bonded to 1 Al of the surface. Within the slab 1 Al–O bond opened.", "structure_from": "r²SCAN+rVV10 in our DFT code relaxed it, after a search with a learned potential. It's the lowest structure found in which the adsorbate stays whole, but the search also met a lower product of a reaction. In that functional it lies at -1.66 eV from the clean slab and the free adsorbate.", "series": ["Core levels after adsorption of the chlorosilanes on bare α-Al₂O₃(0001), changing the number of Cl", "Core levels after adsorption of SiH3Cl on bare oxides, changing the oxide", "Core levels after adsorption of SiH3Cl on α-Al₂O₃(0001), changing how the surface is ended"], "slab": "The slab was cut from the bulk crystal, with 4 Al–O₃–Al layers, of which the lowest is held. Its back is bare and relaxed. Here its cell has 56 Al, 84 O, Si, 3 H and Cl in all, on 1.37 nm², which makes 0.73 of the added species per nm².", "definition": "A binding energy is the energy that takes one electron out of that atom's core shell, with the other electrons relaxed and the nuclei held, as in the main line of an X-ray photoelectron spectrum (XPS). It counts from the clean face's vacuum level, with the substrate's own lines held where they are on the clean face, as spectra are aligned in practice. A measured spectrum counts from the sample's Fermi level, and so lies several eV lower, so it's the distances between the lines here, the substrate's included, that compare with one. A shift is this line less the other, so that a positive one is a higher binding energy. Its initial-state part is the change in the depth of the shell's Kohn–Sham level without a hole, and its final-state part is the rest, which is negative where the hole is better screened. Satellites, multiplets and vibrations are left out.", "method": "Plane-wave PAW DFT in VASP 6.6.1, in r²SCAN, HSE06 and PBEsol, all on that one structure, with a cutoff of 450 eV, real-space projectors, Gaussian smearing of 0.05 eV, the Γ point, and the Coulomb kernel cut off across the vacuum. The PAW files are Al_GW, O, Si_GW, H and Cl_GW. Each energy is the difference of two self-consistent total energies, with and without the hole (ΔSCF). The hole is spherical and has no spin, and the rest of the core is frozen. The runs have no spin. The electron leaves the slab. Our own classical correction turns the thin slab, with a hole in every cell, into a thick solid with one hole. It treats the hole as a charge in a layered dielectric (after Komsa and Pasquarello, Phys. Rev. Lett. 110, 095505, 2013), whose permittivity is the slab's own answer to a field in r²SCAN. With a hole the bands' fillings are held, with few or no empty bands, so VASP's warnings of too few bands and of their order are expected. The energy is minimised until a step gains under 3 meV, or for at most 16 steps (twice, if those still gain over 30), in PBEsol from the ground state's orbitals, and then in each other functional from the last one's. That aims at the state which grows out of the ground state, though where the hole pulls an empty level down, electrons can drift into it. Charges are Bader's, from critic2, and count the hole's own. They're only a rough guide to a shift, since a hole makes its atom's basin swell, and the border between two atoms of one element moves easily. So a species' gain of Bader electrons overstates what the hole draws from the slab, most of all where its atom is bonded to the surface. A bond here is a distance within about 0.4 Å of the sum of two covalent radii.", "scale": "The calculation gives only differences, so each functional is made to match one measured line of each element, which no shift depends on: Si 2p3/2 at 107.1 eV in SiH4 gas (our estimate from the 107.3 eV that Ozaki et al., 2016 give for Si 2p, which we take for the doublet's centre); Cl 2p3/2 at 207.39 eV in HCl gas (as given by Beach, 1985); O 1s at 539.9 eV in H2O gas (as given by Ozaki et al., 2016); Al 2p3/2 at 72.7 eV from the Fermi level in aluminium (as given by Preobrajenski et al., 2021), with HSE06 made to match r²SCAN on AlCl3 gas instead. ", "known_errors": "Our lab check was on OH, water and small molecules on oxides, half of them on TiO₂. r²SCAN missed 14 measured shifts between two lines of one element in one sample by 0.30 eV on average, or 11% of their mean size (HSE06 by 0.31 eV and PBEsol by 0.29 eV), and by 1.1 at most, and had the right sign in 14 of the 14 of 0.2 eV or more. It missed 4 distances between lines of unlike elements by 0.34 eV on average, or 0.16% (HSE06 by 0.26 eV and PBEsol by 0.53 eV), and by 0.5 at most. That met our own marks. It had no case like this one, with such a species on this sort of substrate, so these values' errors may be larger. The scale of Al is set in a metallic crystal, and carries over to other materials less well. On such scales r²SCAN's binding energies of gases were off from measurements by -0.1 to +0.1 eV for Sn, -1.2 to -0.3 eV for Ti, -1.1 to -0.3 eV for Cr, +0.3 to +0.4 eV for Fe and +0.2 to +0.9 eV for Co (at most 0.3%), and no other element was tested. A distance between such a line and another element's has that error too, and shifts between like compounds should be surer. On the molecules by which we chose the PAW files, r²SCAN's shifts differed on average from those of all-electron PySCF, whose whole core relaxes, by 0.18 eV for Si (7%; 6 molecules; 0.11 eV in the final-state part alone), 0.09 eV for Cl (3%; 7 molecules; 0.03 eV in the final-state part alone), 0.03 eV for O (2%; 8 molecules; 0.05 eV in the final-state part alone) and 0.15 eV for Al (6%; 6 molecules; 0.09 eV in the final-state part alone). In tests on a few insulators and semiconductors, a line moved by 0.03 eV on average and 0.16 at most with the holes twice as far apart, at the same coverage (21 holes, in PBEsol); by 0.03 eV on average and 0.10 at most with a thicker slab (9 holes, in PBEsol); by 0.01 eV on average and 0.08 at most with a finer k-mesh (15 holes, in PBEsol); by 0.03 eV on average and 0.13 at most with a cutoff of 600 eV and exact projectors (9 holes, in r²SCAN). Between our thin slabs of one compound, the distance of the substrate's own lines from each other varies by up to about 0.4 eV (0.7 in SrTiO₃). No shift of a surface species from a free molecule was checked against measurements, and such a one also has the error of the face's vacuum level. The lines are for this coverage, and include the field of the species in the other cells. In three PBEsol tests outside metals, a quarter of the coverage moved a line by 0.14 to 0.37 eV, or 14 to 27% of the species' change to the vacuum level. A line also depends on its structure: bonds 0.02 Å shorter moved one molecule's Hf 4f by 0.22 eV.", "doubts_on_the_structure": ["It counts as whole, but has 1 Si–Cl bond stretched by over 18%, and so has gone part of the way to a reaction."], "substrate": {"about": "Its own lines are of a hole on one atom near the clean slab's middle, which is only 3 Å under its outermost atoms, moved by their initial-state shifts to the mean of that element's atoms there.", "binding_energy_eV": {"Al 2p3/2": {"r²SCAN": 78.69, "HSE06": 78.57, "PBEsol": 78.47}, "O 1s": {"r²SCAN": 535.34, "HSE06": 535.24, "PBEsol": 535.46}}, "electronic_permittivity_in_the_slab's_middle_in_r²SCAN": 3.2, "change_of_the_vacuum_level_from_the_clean_face's_in_r²SCAN_eV": 0.09}, "lines": [{"line": "Si 2p3/2", "atom": "Si1", "which_is": "Si in SiH3Cl, bonded to 3 H, and to O of the surface", "atoms_like_it_with_itself": 1, "bond_lengths_ang": {"H": [1.46, 1.47, 1.68], "surface O": [1.69]}, "height_over_the_clean_face's_outermost_heavy_atom_ang": 1.9, "binding_energy_eV": {"r²SCAN": 107.52, "HSE06": 107.6, "PBEsol": 107.38}, "shifts": [{"from": "free SiH3Cl's Si bonded to 3 H and Cl", "eV": {"r²SCAN": -0.53, "HSE06": -0.46, "PBEsol": -0.61}, "initial-state_part_in_r²SCAN_eV": 0.71, "final-state_part_in_r²SCAN_eV": -1.24}], "in_r²SCAN": {"bader_charge_without_and_with_the_hole_e": [2.75, 2.12], "species'_gain_of_bader_electrons_with_the_hole": 0.32, "correction_for_the_hole's_images_already_included_eV": 2.42}}, {"line": "Cl 2p3/2", "atom": "Cl2", "which_is": "Cl in SiH3Cl, bonded to Al of the surface", "atoms_like_it_with_itself": 1, "bond_lengths_ang": {"surface Al": [2.2]}, "height_over_the_clean_face's_outermost_heavy_atom_ang": 2.5, "binding_energy_eV": {"r²SCAN": 204.43, "HSE06": 204.4, "PBEsol": 204.46}, "shifts": [{"from": "free SiH3Cl's Cl bonded to Si", "eV": {"r²SCAN": -1.83, "HSE06": -1.83, "PBEsol": -1.82}, "initial-state_part_in_r²SCAN_eV": -0.47, "final-state_part_in_r²SCAN_eV": -1.36}], "in_r²SCAN": {"bader_charge_without_and_with_the_hole_e": [-0.78, 0.0], "species'_gain_of_bader_electrons_with_the_hole": 0.16, "correction_for_the_hole's_images_already_included_eV": 2.47}}, {"line": "O 1s", "atom": "O3", "which_is": "surface O bonded to 2 Al, and to Si of the species", "atoms_like_it_with_itself": 1, "bond_lengths_ang": {"Al": [1.84, 1.98], "species Si": [1.69]}, "height_over_the_clean_face's_outermost_heavy_atom_ang": 0.3, "binding_energy_eV": {"r²SCAN": 537.38, "HSE06": 537.3, "PBEsol": 537.41}, "shifts": [{"from": "the substrate's own line", "eV": {"r²SCAN": 2.04, "HSE06": 2.06, "PBEsol": 1.94}, "initial-state_part_in_r²SCAN_eV": 1.87, "final-state_part_in_r²SCAN_eV": 0.17}], "in_r²SCAN": {"bader_charge_without_and_with_the_hole_e": [-1.67, -0.97], "correction_for_the_hole's_images_already_included_eV": 2.27}}, {"line": "Al 2p3/2", "atom": "Al4", "which_is": "surface Al bonded to 3 O, and to Cl of the species", "atoms_like_it_with_itself": 1, "bond_lengths_ang": {"O": [1.71, 1.73, 1.74], "species Cl": [2.2]}, "height_over_the_clean_face's_outermost_heavy_atom_ang": 0.3, "binding_energy_eV": {"r²SCAN": 78.4, "HSE06": 78.33, "PBEsol": 78.29}, "shifts": [{"from": "the substrate's own line", "eV": {"r²SCAN": -0.29, "HSE06": -0.24, "PBEsol": -0.19}, "initial-state_part_in_r²SCAN_eV": -0.59, "final-state_part_in_r²SCAN_eV": 0.3}], "in_r²SCAN": {"bader_charge_without_and_with_the_hole_e": [2.47, 2.91], "correction_for_the_hole's_images_already_included_eV": 2.25}}, {"line": "Al 2p3/2", "atom": "Al5", "which_is": "surface Al bonded to 3 O and H", "atoms_like_it_with_itself": 1, "bond_lengths_ang": {"O": [1.68, 1.69, 1.84], "H": [1.7]}, "height_over_the_clean_face's_outermost_heavy_atom_ang": 0.4, "binding_energy_eV": {"r²SCAN": 79.07, "HSE06": 79.02, "PBEsol": 78.91}, "shifts": [{"from": "the substrate's own line", "eV": {"r²SCAN": 0.38, "HSE06": 0.44, "PBEsol": 0.44}, "initial-state_part_in_r²SCAN_eV": 0.13, "final-state_part_in_r²SCAN_eV": 0.25}], "in_r²SCAN": {"bader_charge_without_and_with_the_hole_e": [2.45, 2.83], "correction_for_the_hole's_images_already_included_eV": 2.25}}], "agreement_of_the_functionals": {"shifts_whose_sign_they_agree_on": 5, "shifts_whose_sign_they_disagree_on": 0, "their_mean_span": "0.09 eV, or 9% of the shifts' mean size"}, "clean_face's_top_atoms'_binding_energies_in_r²SCAN_eV": ["Al bonded to 3 O, 0.0 Å deep: 79.04", "O bonded to 3 Al, 0.1 Å deep: 535.48", "Al bonded to 6 O, 1.0 Å deep: 78.19", "Al bonded to 6 O, 1.3 Å deep: 78.65"], "structure": {"about": "In Å, with z along the outward normal. The atoms with lines are numbered, and the rest of the species and the slab's nearest atoms follow.", "cell_ang": [[12.576, 0.0, 0.0], [-6.288, 10.891, 0.0], [0.0, 0.0, 20.0]], "atoms": ["Si1 0.00 0.00 0.00", "Cl2 2.34 -0.81 0.54", "O3 -0.11 0.16 -1.68", "Al4 2.79 -0.93 -1.62", "Al5 -1.86 0.72 -1.57", "H -0.37 -1.29 0.59", "H 0.46 1.18 0.74", "H -1.59 0.53 0.10", "O -1.99 2.31 -2.09", "O -2.99 -0.41 -2.12", "O 4.33 -1.50 -2.11", "O 2.51 0.70 -2.13", "O 1.49 -1.93 -2.18", "Al 1.02 1.17 -2.95", "Al 0.13 -1.53 -3.37", "O 0.60 2.68 -2.07", "O -1.04 -2.33 -2.10", "O -0.41 1.60 -4.16", "O 1.22 -0.29 -4.22", "O -4.61 1.61 -2.07", "Al -3.50 2.72 -2.97", "Al 5.46 -0.41 -2.94", "Al 1.92 -3.50 -2.95", "O -3.23 1.27 -4.25", "Al -2.59 -1.93 -2.96", "O -1.45 -0.98 -4.22", "O 3.41 -3.92 -2.07", "Al -4.40 0.13 -3.25", "O 4.10 0.08 -4.25", "O 5.08 1.12 -2.08", "O 3.00 -2.56 -4.26", "Al 4.58 -2.97 -3.22"]}, "run_times": ["the ground state of a slab in VASP, in PBEsol and then r²SCAN and then HSE06, with its answer to a field (145 atoms): 2,272 s on 16 vCPUs (AMD EPYC).", "a core hole of a slab in VASP, in PBEsol and then r²SCAN and then HSE06, 5 runs (145 atoms): 761 to 1,016 s each on 16 vCPUs (AMD EPYC, Intel Xeon)."]}